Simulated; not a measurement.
{"series": "Ions by the loss of I from SiClI2X, in the gas", "what_changes": "the ligand X", "about": "These values are gathered from the members' own records, and the series may have further members that aren't given here. A pair of members is compared in the methods that have both. The methods disagree on it if two put it in opposite orders, each by more than any stated margin, and it's otherwise too close to tell if one is within that margin. Signs are counted likewise. A percentage is null where the mean size is within the margin. Agreement between methods doesn't show that they're right.", "quantities": [{"quantity": "the threshold at 0 K of dissociative attachment, with the electron on what is lost, in eV", "methods_and_checks": ["A threshold is the least energy that an electron has to bring for the parts at rest, with no barrier or resonance calculated, and a negative one means that the step gives out energy. Single points in PySCF, in a triple-zeta basis with diffuse functions (quadruple zeta for CCSD(T)), on ωB97X-D3(BJ) structures, with a shared spin–orbit shift and, unless the value is vertical, zero-point energy. A member may never have been made. Each ion has the lowest form that any start reached. Other isomers weren't searched for, and may lie lower. Thresholds of attachment aren't checked against measurements."], "members": [{"member": "e⁻ + SiHClI2 → SiHClI + I⁻ (X = H)", "ωB97M-V": 0.1, "PBE0-D3(BJ)": 0.05, "r²SCAN-D4": -0.07, "B2GP-PLYP-D3(BJ)": 0.12, "CCSD(T)": 0.06}, {"member": "e⁻ + SiFClI2 → SiFClI + I⁻ (X = F)", "ωB97M-V": 0.14, "PBE0-D3(BJ)": 0.09, "r²SCAN-D4": -0.03, "B2GP-PLYP-D3(BJ)": 0.15, "CCSD(T)": 0.11}, {"member": "e⁻ + SiClBrI2 → SiClBrI + I⁻ (X = Br)", "ωB97M-V": 0.0, "PBE0-D3(BJ)": -0.06, "r²SCAN-D4": -0.2, "B2GP-PLYP-D3(BJ)": 0.02, "CCSD(T)": -0.04}], "agreement": {"margin": 0.05, "all methods": {"on_each_member's_sign": {"agree": 0, "disagree": 1, "too_close_to_tell": 2}, "on_each_pair's_order": {"agree": 2, "disagree": 0, "too_close_to_tell": 1}}, "PBE0-D3(BJ) against ωB97M-V": {"on_each_member's_sign": {"agree": 1, "disagree": 0, "too_close_to_tell": 2}, "on_each_pair's_order": {"agree": 2, "disagree": 0, "too_close_to_tell": 1}, "mean_difference": -0.0533, "mean_absolute_difference_as_percent_of_the_mean_size": 66.7, "mean_absolute_difference_in_changes_between_members_as_percent_of_their_mean_size": 7.1}, "r²SCAN-D4 against ωB97M-V": {"on_each_member's_sign": {"agree": 0, "disagree": 1, "too_close_to_tell": 2}, "on_each_pair's_order": {"agree": 2, "disagree": 0, "too_close_to_tell": 1}, "mean_difference": -0.18, "mean_absolute_difference_as_percent_of_the_mean_size": 225.0, "mean_absolute_difference_in_changes_between_members_as_percent_of_their_mean_size": 21.4}, "B2GP-PLYP-D3(BJ) against ωB97M-V": {"on_each_member's_sign": {"agree": 2, "disagree": 0, "too_close_to_tell": 1}, "on_each_pair's_order": {"agree": 2, "disagree": 0, "too_close_to_tell": 1}, "mean_difference": 0.0167, "mean_absolute_difference_as_percent_of_the_mean_size": 20.8, "mean_absolute_difference_in_changes_between_members_as_percent_of_their_mean_size": 7.1}, "CCSD(T) against ωB97M-V": {"on_each_member's_sign": {"agree": 2, "disagree": 0, "too_close_to_tell": 1}, "on_each_pair's_order": {"agree": 2, "disagree": 0, "too_close_to_tell": 1}, "mean_difference": -0.0367, "mean_absolute_difference_as_percent_of_the_mean_size": 45.8, "mean_absolute_difference_in_changes_between_members_as_percent_of_their_mean_size": 7.1}}}, {"quantity": "the threshold at 0 K of dissociative ionisation, in eV", "methods_and_checks": ["A threshold is the least energy that an electron has to bring for the parts at rest, with no barrier or resonance calculated, and a negative one means that the step gives out energy. Single points in PySCF, in a triple-zeta basis with diffuse functions (quadruple zeta for CCSD(T)), on ωB97X-D3(BJ) structures, with a shared spin–orbit shift and, unless the value is vertical, zero-point energy. A member may never have been made. Each ion has the lowest form that any start reached. Other isomers weren't searched for, and may lie lower. The check that follows covers only the members that are marked as within it. On 16 measured thresholds of dissociative ionisation (of halomethanes, three hydrides and three carbonyls), ωB97M-V is off by a mean of 0.25 eV (2.1%), which passes the limit of 3% that was set beforehand, as do its trends."], "members": [{"member": "e⁻ + SiHClI2 → SiHClI⁺ + I + 2 e⁻ (X = H)", "ωB97M-V": 10.52, "PBE0-D3(BJ)": 10.67, "r²SCAN-D4": 10.62, "B2GP-PLYP-D3(BJ)": 10.55, "CCSD(T)": 10.53}, {"member": "e⁻ + SiFClI2 → SiFClI⁺ + I + 2 e⁻ (X = F)", "ωB97M-V": 10.82, "PBE0-D3(BJ)": 10.97, "r²SCAN-D4": 10.91, "B2GP-PLYP-D3(BJ)": 10.85, "CCSD(T)": 10.83}, {"member": "e⁻ + SiClBrI2 → SiClBrI⁺ + I + 2 e⁻ (X = Br)", "ωB97M-V": 10.39, "PBE0-D3(BJ)": 10.52, "r²SCAN-D4": 10.44, "B2GP-PLYP-D3(BJ)": 10.42, "CCSD(T)": 10.4}], "agreement": {"margin": 0.05, "all methods": {"on_each_member's_sign": {"agree": 3, "disagree": 0}, "on_each_pair's_order": {"agree": 3, "disagree": 0}}, "PBE0-D3(BJ) against ωB97M-V": {"on_each_member's_sign": {"agree": 3, "disagree": 0}, "on_each_pair's_order": {"agree": 3, "disagree": 0}, "mean_difference": 0.143, "mean_absolute_difference_as_percent_of_the_mean_size": 1.4, "mean_absolute_difference_in_changes_between_members_as_percent_of_their_mean_size": 4.7}, "r²SCAN-D4 against ωB97M-V": {"on_each_member's_sign": {"agree": 3, "disagree": 0}, "on_each_pair's_order": {"agree": 3, "disagree": 0}, "mean_difference": 0.08, "mean_absolute_difference_as_percent_of_the_mean_size": 0.8, "mean_absolute_difference_in_changes_between_members_as_percent_of_their_mean_size": 11.6}, "B2GP-PLYP-D3(BJ) against ωB97M-V": {"on_each_member's_sign": {"agree": 3, "disagree": 0}, "on_each_pair's_order": {"agree": 3, "disagree": 0}, "mean_difference": 0.03, "mean_absolute_difference_as_percent_of_the_mean_size": 0.3, "mean_absolute_difference_in_changes_between_members_as_percent_of_their_mean_size": 0.0}, "CCSD(T) against ωB97M-V": {"on_each_member's_sign": {"agree": 3, "disagree": 0}, "on_each_pair's_order": {"agree": 3, "disagree": 0}, "mean_difference": 0.01, "mean_absolute_difference_as_percent_of_the_mean_size": 0.1, "mean_absolute_difference_in_changes_between_members_as_percent_of_their_mean_size": 0.0}}}, {"quantity": "the threshold at 0 K of dissociative attachment, with the electron on what remains, in eV", "methods_and_checks": ["A threshold is the least energy that an electron has to bring for the parts at rest, with no barrier or resonance calculated, and a negative one means that the step gives out energy. Single points in PySCF, in a triple-zeta basis with diffuse functions (quadruple zeta for CCSD(T)), on ωB97X-D3(BJ) structures, with a shared spin–orbit shift and, unless the value is vertical, zero-point energy. A member may never have been made. Each ion has the lowest form that any start reached. Other isomers weren't searched for, and may lie lower. Thresholds of attachment aren't checked against measurements."], "members": [{"member": "e⁻ + SiHClI2 → SiHClI⁻ + I (X = H)", "ωB97M-V": 0.34, "PBE0-D3(BJ)": 0.55, "r²SCAN-D4": 0.54, "B2GP-PLYP-D3(BJ)": 0.53, "CCSD(T)": 0.4}, {"member": "e⁻ + SiFClI2 → SiFClI⁻ + I (X = F)", "ωB97M-V": -0.03, "PBE0-D3(BJ)": 0.19, "r²SCAN-D4": 0.2, "B2GP-PLYP-D3(BJ)": 0.17, "CCSD(T)": 0.07}, {"member": "e⁻ + SiClBrI2 → SiClBrI⁻ + I (X = Br)", "ωB97M-V": -0.3, "PBE0-D3(BJ)": -0.08, "r²SCAN-D4": -0.1, "B2GP-PLYP-D3(BJ)": -0.11, "CCSD(T)": -0.22}], "agreement": {"margin": 0.05, "all methods": {"on_each_member's_sign": {"agree": 2, "disagree": 0, "too_close_to_tell": 1}, "on_each_pair's_order": {"agree": 3, "disagree": 0}}, "PBE0-D3(BJ) against ωB97M-V": {"on_each_member's_sign": {"agree": 2, "disagree": 0, "too_close_to_tell": 1}, "on_each_pair's_order": {"agree": 3, "disagree": 0}, "mean_difference": 0.217, "mean_absolute_difference_as_percent_of_the_mean_size": 97.0, "mean_absolute_difference_in_changes_between_members_as_percent_of_their_mean_size": 1.6}, "r²SCAN-D4 against ωB97M-V": {"on_each_member's_sign": {"agree": 2, "disagree": 0, "too_close_to_tell": 1}, "on_each_pair's_order": {"agree": 3, "disagree": 0}, "mean_difference": 0.21, "mean_absolute_difference_as_percent_of_the_mean_size": 94.0, "mean_absolute_difference_in_changes_between_members_as_percent_of_their_mean_size": 4.7}, "B2GP-PLYP-D3(BJ) against ωB97M-V": {"on_each_member's_sign": {"agree": 2, "disagree": 0, "too_close_to_tell": 1}, "on_each_pair's_order": {"agree": 3, "disagree": 0}, "mean_difference": 0.193, "mean_absolute_difference_as_percent_of_the_mean_size": 86.6, "mean_absolute_difference_in_changes_between_members_as_percent_of_their_mean_size": 1.6}, "CCSD(T) against ωB97M-V": {"on_each_member's_sign": {"agree": 2, "disagree": 0, "too_close_to_tell": 1}, "on_each_pair's_order": {"agree": 3, "disagree": 0}, "mean_difference": 0.08, "mean_absolute_difference_as_percent_of_the_mean_size": 35.8, "mean_absolute_difference_in_changes_between_members_as_percent_of_their_mean_size": 6.2}}}]}